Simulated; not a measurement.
{"title": "First ligand exchange, on AlN(10-10), with one NH₂ on each top Al and one H on each top N: SiH₂(NEt₂)₂ binds at N–H and loses NEt₂ as HNEt₂", "sort": "first ligand exchange", "process": "Steps of this sort occur in a precursor's half-cycle of atomic layer deposition. These molecules and this surface are one of many combinations that were calculated for comparison, and need not be a working process.", "equation": "N–H* + SiH₂(NEt₂)₂ → N–SiH₂(NEt₂)* + HNEt₂", "notation": "A star marks what is bound to the surface. NEt₂ is diethylamido.", "surface": "AlN(10-10), with one NH₂ on each top Al and one H on each top N", "molecules": ["SiH₂(NEt₂)₂, bis(diethylamino)silane (BDEAS)", "HNEt₂, diethylamine"], "series": [{"series": "on several surfaces: SiH₂(NEt₂)₂ binds at X–H and loses NEt₂ as HNEt₂", "what_changes": "the surface", "here": "AlN(10-10), with one NH₂ on each top Al and one H on each top N"}, {"series": "on AlN(10-10), with one NH₂ on each top Al and one H on each top N: SiH₂L₂ binds at N–H and loses L as HL", "what_changes": "the ligand L", "here": "NEt₂"}], "method": {"slab": "The slab was cut from the bulk crystal, with 4 bilayers and the same ending on its back. That and the lowest 2 bilayers are held. The best arrangements from annealing with the learned potential PET-MAD-S were at most 0.01 eV lower in DFT. The cell has r²SCAN+rVV10's own lattice constants. For this record DFT relaxed all but the 72 held atoms of the slab's 144 (Al₄₈N₆₀H₃₆), in a periodic cell of 10.56 by 9.95 Å at 118° (0.93 nm²) that is 32.5 Å high. Any DFT that went into making the slab beforehand, as for its lattice constants, was done in our DFT code, another plane-wave PAW code.", "dft": "Plane-wave PAW DFT in VASP 6.6.1, with a cutoff of 500 eV, the Γ point alone, Gaussian smearing of 0.01 eV and a dipole correction. Each gas is one molecule in a box, at the same cutoff. The PAW datasets are VASP's Al, C_GW_new, H_GW, N_GW_new and Si, whose projectors are applied in real space on slabs. Structures were converged on r²SCAN+rVV10's own forces, to 0.03 eV/Å unless a doubt says otherwise, by our optimiser, in which a learned potential only chooses the next point. Each energy is then a single point from a fresh start, with its total moment held at a whole number. Where a closed shell on a slab had orbitals that polarise easily, or a narrow gap, a start with opposed moments was tried too, and a triplet if that won, if the gap was narrow or, in r²SCAN+rVV10, if one atom had filled and empty levels close together. A molecule with a small gap was tried at other total moments. Other methods began from r²SCAN+rVV10's moments, and on a slab kept an open shell's total. The lowest state is given, and that search can miss a lower one. The values in HSE06-D3(BJ), rev-vdW-DF2 and RPBE are such single points on r²SCAN+rVV10's structures, and not those methods' own minima or saddles. RPBE has no dispersion term, so can put a state that dispersion binds, as it does a large adsorbed molecule, far too high. Short launches in RPBE start each run, seed its spins, and print the charges of r²SCAN+rVV10's orbitals, which they then hold still. Their energies and forces, of which VASP can warn, aren't used.", "search": "Paths were searched with the potential PET-MAD (PET-MAD-S 1.6, learned from r²SCAN without spin), with D3(BJ) added. From 18 choices of reacting atoms it relaxed 224 poses with the bonds half made, tried to climb from 33 of them to saddles, and drove the bonds from 20 other starts, and found 21 paths, repeats included. The choices were of these sorts: at an NH₂ bonded to one Al, with that group's own hydrogen; at an NH bonded to three Al, with that group's own hydrogen; at an NH₂ bonded to one Al, with the proton of a neighbour, an NH₂ bonded to one Al; at an NH bonded to three Al, with the proton of a neighbour, an NH₂ bonded to one Al; at an NH₂ bonded to one Al, with the proton of a neighbour, an NH bonded to three Al; at an NH bonded to three Al, with the proton of a neighbour, an NH bonded to three Al. A second learned potential made 191 further searches for saddles and relaxed 200 poses of the adsorbed gas. The path that is given began as the second potential's proposal. 8 of the lowest paths were then tried in DFT. Each saddle has a negative curvature in DFT, and was followed down on both sides. A lower path, or another reaction altogether, may exist. Any barrier between the gas and the path's start wasn't searched for in DFT.", "zero_point_terms": "They are harmonic, from the vibrations of 19 atoms at and around the reacting bonds, with all the others held. Each is for r²SCAN+rVV10's own states, and needn't suit a method whose value is between others. None is given for a value whose free molecule isn't wholly among those atoms. DFT's are from central differences of 0.03 Å, which soften the turning of an X–H, so that a free H₂'s or HF's reads up to about 200i cm⁻¹. "}, "known_errors": ["This sort of step missed our check against measurements. Against 4 measured apparent activation energies, of silanes with silica's OH and of water with Al–CH₃, with zero-point terms added, r²SCAN+rVV10 was off by 0.27 eV on average (31% of their mean size), and too low in 2. On the same structures the error was 0.26 eV (30%) in HSE06-D3(BJ), 0.28 eV (33%) in rev-vdW-DF2, 0.48 eV (56%) in RPBE. Of 5 differences over 0.3 eV between those cases, r²SCAN+rVV10 had the right sign in 3, and was off by 0.45 eV (55%) on average. One reference was measured in supercritical CO₂, and one is our slope through two measured rates. No barrier of a metal precursor, or on a nitride, was checked. As a rough test of energies, one molecule's ligand exchanges in r²SCAN+rVV10 released this share of a whole cycle's measured heat, which includes the film's condensation: 72% for Al₂O₃. These checks, and any counts of repeated searches, are from calculations in our DFT code, another code. On our DFT code's structures for 81 cases, VASP's barriers and energies differed from that code's by a mean 0.016 eV in r²SCAN+rVV10 (1.4% of their mean size), by 0.009 eV or less in HSE06-D3(BJ) and RPBE (under 1%), and by 0.031 eV in rev-vdW-DF2 (3%). In the 38 quickest of 64 cases that were repeated whole, r²SCAN+rVV10's values differed by a median 0.013 eV (1%). But three of those searches ended with another path or site, and had values up to fourfold, or 1.5 eV, apart.", "In 97 random steps of this kind, searched with one potential, a second search with twice the tries found a path more than 0.1 eV lower, or one with no barrier, in 16, where barriers averaged 0.9 eV. Three slower ones hadn't ended, and neither search can find a mechanism that wasn't among its routes.", "In our DFT code, a finer k-mesh moved barriers and reaction energies by under 0.01 eV on average (under 1%), and by 0.17 eV at most.", "Energies are electronic ones, extrapolated to no smearing, with no zero-point, thermal or entropy terms and no spin–orbit coupling. They hold for this slab and coverage, and the slab's size wasn't varied for this case."], "doubts": ["Some of these results are doubtful; see the notes after them."], "reacting_bonds": {"site_and_mechanism": "at an NH₂ bonded to one Al, with the proton of a neighbour, an NH₂ bonded to one Al", "bonds_to_form": ["H111–N165", "Si145–N103"], "bonds_to_break": ["N109–H111"], "pairs_that_the_search_drew_together": ["H104–N109"], "bonds_free_to_break_or_stay": ["Si145–N165", "N103–H104"]}, "outcome": "Three saddles were found on the path.", "values": [{"quantity": "barrier", "definition": "The energy of saddle 1 less that of the adsorbed complex. It's the path's largest rise from a minimum to a later saddle. The path itself starts 0.48 eV above the latter, and no barrier between those two was calculated.", "eV": {"r²SCAN+rVV10": 0.89, "HSE06-D3(BJ)": 0.85, "rev-vdW-DF2": 0.85, "RPBE": 1.48}, "agreement": "The slab's 3 methods with dispersion span 0.04 eV, or 4% of r²SCAN+rVV10's value.", "zero_point_term_to_add_eV": {"r²SCAN+rVV10": -0.05}}, {"quantity": "saddle's energy from the gas", "definition": "The energy of saddle 1 less that of the reactants apart. It's negative where the saddle lies below the gas's level.", "eV": {"r²SCAN+rVV10": 0.1, "HSE06-D3(BJ)": -0.03, "rev-vdW-DF2": 0.17, "RPBE": 2.05}, "agreement": "The slab's 3 methods with dispersion lie on both sides of zero, and span 0.20 eV. RPBE, without dispersion, has the same sign as r²SCAN+rVV10."}, {"quantity": "reverse barrier", "definition": "The energy of saddle 1 less that of the path's end. It's the largest such rise on the way back from the path's end.", "eV": {"r²SCAN+rVV10": 0.93, "HSE06-D3(BJ)": 0.93, "rev-vdW-DF2": 0.85, "RPBE": 1.15}, "agreement": "The slab's 3 methods with dispersion span 0.08 eV, or 9% of r²SCAN+rVV10's value.", "zero_point_term_to_add_eV": {"r²SCAN+rVV10": -0.06}}, {"quantity": "largest rise", "definition": "Each method's own largest rise from one state to a later one, between the reactants and the products, among the states that it calculated. In r²SCAN+rVV10 it's from the adsorbed complex to saddle 1.", "eV": {"r²SCAN+rVV10": 0.89, "HSE06-D3(BJ)": 0.85, "rev-vdW-DF2": 0.85, "RPBE": 2.05}, "agreement": "The slab's 3 methods with dispersion span 0.04 eV, or 4% of r²SCAN+rVV10's value.", "zero_point_term_to_add_eV": {"r²SCAN+rVV10": -0.05}}, {"quantity": "adsorption energy", "definition": "The energy of the adsorbed complex less that of the reactants apart. It's negative where the gas binds, before it reacts. Only places near the reacting sites were searched.", "eV": {"r²SCAN+rVV10": -0.79, "HSE06-D3(BJ)": -0.88, "rev-vdW-DF2": -0.68, "RPBE": 0.56}, "agreement": "The slab's 3 methods with dispersion agree on the sign, and span 0.20 eV, or 25% of r²SCAN+rVV10's value. RPBE, without dispersion, has the opposite sign to r²SCAN+rVV10."}, {"quantity": "reaction energy", "definition": "The energy of the products apart less that of the reactants apart. It's negative where the step releases energy. The surface after was relaxed from this path's end, and may not be in its lowest form.", "eV": {"r²SCAN+rVV10": -0.29, "HSE06-D3(BJ)": -0.4, "rev-vdW-DF2": -0.19, "RPBE": 0.35}, "agreement": "The slab's 3 methods with dispersion agree on the sign, and span 0.21 eV, or 72% of r²SCAN+rVV10's value. RPBE, without dispersion, has the opposite sign to r²SCAN+rVV10."}, {"quantity": "reaction energy to the lowest product found", "definition": "The same equation's energy, to the lowest product of a separate search over sites and conformers, which a learned potential proposed and DFT relaxed. No path to that product was calculated. This case's series take this value. Its route or site, before it relaxed: at an NH₂ bonded to one Al, with the proton of a neighbour, an NH bonded to three Al. In it N94 is bonded to H104, Al75, Al77 and Al88; N103 is bonded to H105, Si145 and Al87; H104 is bonded to N94; Si145 is bonded to H146, H147, N103 and N150.", "eV": {"r²SCAN+rVV10": -0.51, "HSE06-D3(BJ)": -0.61, "rev-vdW-DF2": -0.4, "RPBE": 0.11}, "agreement": "The slab's 3 methods with dispersion agree on the sign, and span 0.21 eV, or 41% of r²SCAN+rVV10's value. RPBE, without dispersion, has the opposite sign to r²SCAN+rVV10."}, {"quantity": "reaction energy before anything leaves", "definition": "The energy of the path's end less that of the reactants apart.", "eV": {"r²SCAN+rVV10": -0.83, "HSE06-D3(BJ)": -0.96, "rev-vdW-DF2": -0.67, "RPBE": 0.9}, "agreement": "The slab's 3 methods with dispersion agree on the sign, and span 0.29 eV, or 35% of r²SCAN+rVV10's value. RPBE, without dispersion, has the opposite sign to r²SCAN+rVV10."}, {"quantity": "desorption energy of what leaves", "definition": "The energy of the products apart less that of the path's end. It includes the surface's relaxation afterwards, and no barrier to it was searched for.", "eV": {"r²SCAN+rVV10": 0.54, "HSE06-D3(BJ)": 0.56, "rev-vdW-DF2": 0.48, "RPBE": -0.55}, "agreement": "The slab's 3 methods with dispersion agree on the sign, and span 0.08 eV, or 15% of r²SCAN+rVV10's value. RPBE, without dispersion, has the opposite sign to r²SCAN+rVV10."}], "rate_constants": {"about": "log₁₀ of rates in s⁻¹ over one saddle at one site, by harmonic transition-state theory. Each takes its method's energies, and r²SCAN+rVV10's quantum vibrations of the atoms that the zero-point terms cover, with those under 50 cm⁻¹ raised to that. The spread is that of the methods with dispersion. It isn't the whole error, since tunnelling, other paths, anharmonic motion and the other atoms' entropy are left out. None is given where a barrier is too low for the theory, or from a molecule that the method binds by under 3kT. They haven't been checked against measurements, and aren't rates of growth or etching.", "tables": [{"of": "From the adsorbed complex over saddle 1. The molecule can desorb instead, so this doesn't rank gases by how readily they react.", "rates": [{"celsius": 100, "log10_per_second": {"r²SCAN+rVV10": 0.6, "HSE06-D3(BJ)": 1.1, "rev-vdW-DF2": 1.1, "RPBE": null}, "spread_in_decades": 0.5}, {"celsius": 200, "log10_per_second": {"r²SCAN+rVV10": 2.9, "HSE06-D3(BJ)": 3.3, "rev-vdW-DF2": 3.3, "RPBE": null}, "spread_in_decades": 0.4}, {"celsius": 300, "log10_per_second": {"r²SCAN+rVV10": 4.4, "HSE06-D3(BJ)": 4.7, "rev-vdW-DF2": 4.7, "RPBE": null}, "spread_in_decades": 0.3}, {"celsius": 400, "log10_per_second": {"r²SCAN+rVV10": 5.4, "HSE06-D3(BJ)": 5.7, "rev-vdW-DF2": 5.7, "RPBE": null}, "spread_in_decades": 0.3}]}, {"of": "Backwards from the path's end over saddle 1. The molecule can desorb instead, so this doesn't rank gases by how readily they react.", "rates": [{"celsius": 100, "log10_per_second": {"r²SCAN+rVV10": 0.1, "HSE06-D3(BJ)": 0.1, "rev-vdW-DF2": 1.2, "RPBE": null}, "spread_in_decades": 1.1}, {"celsius": 200, "log10_per_second": {"r²SCAN+rVV10": 2.5, "HSE06-D3(BJ)": 2.5, "rev-vdW-DF2": 3.4, "RPBE": null}, "spread_in_decades": 0.9}, {"celsius": 300, "log10_per_second": {"r²SCAN+rVV10": 4.0, "HSE06-D3(BJ)": 4.0, "rev-vdW-DF2": 4.7, "RPBE": null}, "spread_in_decades": 0.7}, {"celsius": 400, "log10_per_second": {"r²SCAN+rVV10": 5.1, "HSE06-D3(BJ)": 5.1, "rev-vdW-DF2": 5.7, "RPBE": null}, "spread_in_decades": 0.6}]}]}, "notes": ["Where two minima follow each other on the path, the saddle between them wasn't located. They can differ in conformation or in bonding.", "HSE06-D3(BJ)'s exact exchange is on VASP's coarser grid (PRECFOCK = Fast). "], "states": {"about": "All of these are r²SCAN+rVV10's, unless a key names another method. An atom's number is its place in the cell, and a bonded neighbour is any atom within about 1.3 times the sum of the covalent radii, which at a saddle can be a mere contact. Energies count from the surface before the step, with any arriving gas far away. An imaginary wavenumber is from DFT's curvature along a direction that the optimiser's model gave, so its size is roughly a lower limit. Stiff vibrations are the harmonic ones above 1300 cm⁻¹, of the atoms around the reacting bonds alone. A slab's gap and edges are those of the whole thin slab at its k-points, surface states and underside included, so they aren't the material's own. Where a molecule has no bound empty level, its LUMO is a state of its box. The dipole is the whole cell's, and is positive where its positive end is on top. Bader's charges are from VASP's smooth valence density, in basins that critic2 found, and in tests lay up to 0.23 e from those of our DFT code (about 6% of Si's, and 10% of H's). ", "in_order": [{"state": "the surface before the step", "is": "a minimum", "lengths_Å": {"N109–H111": 1.01, "H104–N109": 2.23, "N103–H104": 1.02}, "stiff_vibrations_per_cm": [1561, 1580, 3447, 3456, 3552, 3555], "bonded_neighbours_Å": {"N103": "H105 1.01, H104 1.02, Al87 1.83", "H104": "N103 1.02", "N109": "H111 1.01, H110 1.02, Al89 1.83", "H111": "N109 1.01"}, "bader_charges_e": {"N103": -1.63, "H104": 0.44, "N109": -1.63, "H111": 0.39}, "gap_eV": {"r²SCAN+rVV10": 4.14, "HSE06-D3(BJ)": 4.89}, "band_edges_from_the_vacuum_eV": {"r²SCAN+rVV10": {"highest_filled": -5.28, "lowest_empty": -1.14}, "HSE06-D3(BJ)": {"highest_filled": -5.95, "lowest_empty": -1.06}}, "dipole_e_Å": 0.0}, {"state": "the arriving gas", "is": "a molecule of SiC₈H₂₂N₂", "lengths_Å": {"Si145–N165": 1.71}, "bonded_neighbours_Å": {"Si145": "H146 1.49, H147 1.49, N150 1.71, N165 1.71", "N165": "C164 1.46, C166 1.46, Si145 1.71"}, "bader_charges_e": {"Si145": 2.86, "N165": -1.55}, "homo_lumo_gap_eV": {"r²SCAN+rVV10": 4.8, "HSE06-D3(BJ)": 5.16}}, {"state": "the adsorbed complex", "is": "a minimum off the path, the lowest that was found with the gas whole, which may lie at another site", "energy_eV": -0.79, "lengths_Å": {"Si145–N165": 1.71, "Si145–H104": 2.88, "H170–H99": 2.08}, "bonded_neighbours_Å": {"H99": "N97 1.01", "H104": "N103 1.02", "Si145": "H146 1.49, H147 1.49, N165 1.71, N150 1.72", "N165": "C164 1.46, C166 1.46, Si145 1.71", "H170": "C163 1.10"}, "bader_charges_e": {"H99": 0.4, "H104": 0.44, "Si145": 2.88, "N165": -1.55, "H170": 0.01, "sum over the atoms from the gas": -0.01}, "gap_eV": {"r²SCAN+rVV10": 3.97, "HSE06-D3(BJ)": 4.68}, "dipole_e_Å": 0.11}, {"state": "the path's start", "is": "a minimum", "energy_eV": -0.31, "lengths_Å": {"H111–N165": 2.18, "Si145–N103": 2.02, "N109–H111": 1.02, "H104–N109": 2.16, "Si145–N165": 1.77, "N103–H104": 1.03}}, {"state": "saddle 1", "is": "a saddle", "energy_eV": 0.1, "lengths_Å": {"H111–N165": 2.09, "Si145–N103": 1.87, "N109–H111": 1.03, "H104–N109": 1.23, "Si145–N165": 1.81, "N103–H104": 1.42}, "angles_deg": {"N109–H111–N165": 139, "Si145–N165–H111": 98, "N165–Si145–N103": 113, "H104–N103–Si145": 95}, "imaginary_wavenumber_per_cm": 760, "bonded_neighbours_Å": {"N103": "H105 1.02, Al87 1.86, Si145 1.87", "H104": "N109 1.23", "N109": "H110 1.02, H111 1.03, H104 1.23, Al89 1.88", "H111": "N109 1.03", "Si145": "H147 1.53, H146 1.55, N150 1.78, N165 1.81, N103 1.87", "N165": "C164 1.45, C166 1.47, Si145 1.81"}, "bader_charges_e": {"N103": -1.84, "H104": 0.49, "N109": -1.55, "H111": 0.48, "Si145": 2.94, "N165": -1.47}, "gap_eV": {"r²SCAN+rVV10": 2.75, "HSE06-D3(BJ)": 3.41}, "dipole_e_Å": -0.43}, {"state": "intermediate 1", "is": "a minimum", "energy_eV": -0.16, "lengths_Å": {"H111–N165": 1.58, "Si145–N103": 1.78, "N109–H111": 1.13, "H104–N109": 1.02, "Si145–N165": 1.87, "N103–H104": 3.19}}, {"state": "saddle 2", "is": "a saddle", "energy_eV": -0.16, "lengths_Å": {"H111–N165": 1.52, "Si145–N103": 1.77, "N109–H111": 1.16, "H104–N109": 1.02, "Si145–N165": 1.87, "N103–H104": 3.18}, "angles_deg": {"N109–H111–N165": 167, "Si145–N165–H111": 98, "N165–Si145–N103": 113, "H104–N103–Si145": 86}, "bonded_neighbours_Å": {"N103": "H105 1.02, Si145 1.77, Al87 1.81", "H104": "N109 1.02", "N109": "H104 1.02, H110 1.04, H111 1.16, Al89 1.91", "H111": "N109 1.16", "Si145": "H147 1.54, H146 1.57, N103 1.77, N150 1.78, N165 1.87", "N165": "C164 1.46, C166 1.48, Si145 1.87"}, "bader_charges_e": {"N103": -1.93, "H104": 0.43, "N109": -1.55, "H111": 0.51, "Si145": 2.95, "N165": -1.4}, "gap_eV": {"r²SCAN+rVV10": 2.77, "HSE06-D3(BJ)": 3.45}, "dipole_e_Å": -0.39}, {"state": "intermediate 2", "is": "a minimum", "energy_eV": -0.47, "lengths_Å": {"H111–N165": 1.06, "Si145–N103": 1.76, "N109–H111": 1.78, "H104–N109": 1.02, "Si145–N165": 2.03, "N103–H104": 3.03}}, {"state": "intermediate 3", "is": "a minimum", "energy_eV": -0.49, "lengths_Å": {"H111–N165": 1.03, "Si145–N103": 1.75, "N109–H111": 2.1, "H104–N109": 1.01, "Si145–N165": 2.16, "N103–H104": 2.62}}, {"state": "saddle 3", "is": "a saddle", "energy_eV": -0.49, "lengths_Å": {"H111–N165": 1.03, "Si145–N103": 1.75, "N109–H111": 2.14, "H104–N109": 1.01, "Si145–N165": 2.25, "N103–H104": 2.66}, "angles_deg": {"N109–H111–N165": 137, "Si145–N165–H111": 95, "N165–Si145–N103": 127, "H104–N103–Si145": 76}, "bonded_neighbours_Å": {"N103": "H105 1.02, Si145 1.75, Al87 1.84", "H104": "N109 1.01", "N109": "H104 1.01, H110 1.02, Al89 1.83", "H111": "N165 1.03", "Si145": "H147 1.51, H146 1.52, N103 1.75, N150 1.75, N165 2.25", "N165": "H111 1.03, C166 1.47, C164 1.47, Si145 2.25"}, "bader_charges_e": {"N103": -1.92, "H104": 0.4, "N109": -1.63, "H111": 0.47, "Si145": 2.87, "N165": -1.25}, "gap_eV": {"r²SCAN+rVV10": 3.68, "HSE06-D3(BJ)": 4.42}, "dipole_e_Å": 0.09}, {"state": "intermediate 4", "is": "a minimum", "energy_eV": -0.76, "lengths_Å": {"H111–N165": 1.02, "Si145–N103": 1.71, "N109–H111": 2.79, "H104–N109": 1.01, "Si145–N165": 3.71, "N103–H104": 2.93}}, {"state": "the path's end", "is": "a minimum", "energy_eV": -0.83, "lengths_Å": {"H111–N165": 1.02, "Si145–N103": 1.71, "N109–H111": 3.02, "H104–N109": 1.01, "Si145–N165": 4.94, "N103–H104": 2.84}, "bonded_neighbours_Å": {"N103": "H105 1.02, Si145 1.71, Al87 1.85", "H104": "N109 1.01", "N109": "H104 1.01, H110 1.01, Al89 1.81", "H111": "N165 1.02", "Si145": "H147 1.49, H146 1.50, N103 1.71, N150 1.73", "N165": "H111 1.02, C164 1.46, C166 1.46"}, "bader_charges_e": {"N103": -1.96, "H104": 0.42, "N109": -1.66, "H111": 0.44, "Si145": 2.86, "N165": -1.19}, "gap_eV": {"r²SCAN+rVV10": 3.75, "HSE06-D3(BJ)": 4.52}, "dipole_e_Å": -0.13}, {"state": "the surface after the step", "is": "a minimum", "lengths_Å": {"Si145–N103": 1.71, "H104–N109": 1.01, "N103–H104": 2.87}, "stiff_vibrations_per_cm": [1554, 2151, 2172, 3418, 3490, 3595], "bonded_neighbours_Å": {"N103": "H105 1.02, Si145 1.71, Al87 1.85", "H104": "N109 1.01", "N109": "H104 1.01, H110 1.01, Al89 1.81", "Si145": "H147 1.49, H146 1.49, N103 1.71, N150 1.73"}, "bader_charges_e": {"N103": -1.95, "H104": 0.44, "N109": -1.67, "Si145": 2.87}, "gap_eV": {"r²SCAN+rVV10": 3.91, "HSE06-D3(BJ)": 4.63}, "band_edges_from_the_vacuum_eV": {"r²SCAN+rVV10": {"highest_filled": -5.05, "lowest_empty": -1.14}, "HSE06-D3(BJ)": {"highest_filled": -5.68, "lowest_empty": -1.05}}, "dipole_e_Å": -0.03}, {"state": "the leaving gas", "is": "a molecule of C₄H₁₁N", "lengths_Å": {"H111–N165": 1.02}, "bonded_neighbours_Å": {"H111": "N165 1.02", "N165": "H111 1.02, C166 1.46, C164 1.46"}, "bader_charges_e": {"H111": 0.38, "N165": -1.14}, "homo_lumo_gap_eV": {"r²SCAN+rVV10": 5.12, "HSE06-D3(BJ)": 5.57}}]}, "structures": {"about": "Positions in Å of the reacting groups and the atoms that hold them, with the vacuum along +z. The slab is periodic in its plane, so two bonded atoms may be printed a cell apart. The minima and saddles are r²SCAN+rVV10's.", "the path's start": "Al87 0.59 8.77 17.53; Al89 3.33 10.24 17.55; N103 0.73 8.62 19.43; H104 1.35 9.42 19.64; H105 -0.19 8.92 19.77; N109 3.42 9.97 19.34; H110 3.45 10.78 19.95; H111 3.43 9.14 19.93; Si145 1.26 7.50 21.03; H146 1.64 6.39 20.04; H147 0.76 8.71 21.80; C148 -2.06 7.42 22.72; C149 -0.65 6.91 23.00; N150 0.07 6.44 21.81; C151 0.11 4.99 21.70; C152 -1.25 4.30 21.62; H153 -2.02 8.29 22.05; H154 -2.68 6.66 22.25; H155 -2.55 7.74 23.65; H156 -0.08 7.73 23.46; H157 -0.69 6.10 23.73; H158 0.68 4.73 20.80; H159 0.65 4.55 22.56; H160 -1.82 4.65 20.75; H161 -1.86 4.49 22.51; H162 -1.11 3.22 21.54; C163 4.10 5.67 22.34; C164 3.95 6.74 21.26; N165 2.94 7.75 21.53; C166 3.24 8.59 22.69; C167 4.64 9.18 22.70; H168 3.14 5.16 22.50; H169 4.41 6.11 23.29; H170 4.85 4.92 22.06; H171 4.93 7.22 21.08; H172 3.67 6.25 20.32; H173 2.50 9.40 22.69; H174 3.08 8.04 23.63; H175 5.41 8.42 22.87; H176 4.87 9.67 21.74; H177 4.73 9.93 23.49", "saddle 1": "Al87 0.60 8.77 17.58; Al89 3.32 10.26 17.48; N103 0.93 8.71 19.41; H104 2.11 9.51 19.42; H105 0.26 9.37 19.82; N109 3.24 9.99 19.34; H110 3.27 10.84 19.89; H111 3.68 9.26 19.92; Si145 1.40 7.69 20.91; H146 1.79 6.51 19.98; H147 0.98 8.89 21.77; C148 -1.88 7.64 22.68; C149 -0.46 7.14 22.94; N150 0.23 6.64 21.76; C151 0.27 5.19 21.69; C152 -1.09 4.49 21.68; H153 -1.85 8.46 21.95; H154 -2.52 6.85 22.27; H155 -2.34 8.02 23.60; H156 0.11 7.97 23.38; H157 -0.49 6.35 23.71; H158 0.82 4.90 20.79; H159 0.84 4.77 22.55; H160 -1.67 4.77 20.80; H161 -1.68 4.72 22.57; H162 -0.94 3.40 21.68; C163 4.07 5.76 22.38; C164 4.05 6.77 21.24; N165 3.13 7.88 21.39; C166 3.46 8.75 22.53; C167 4.91 9.21 22.57; H168 3.06 5.35 22.54; H169 4.39 6.22 23.32; H170 4.75 4.93 22.17; H171 5.08 7.14 21.08; H172 3.77 6.25 20.32; H173 2.80 9.62 22.47; H174 3.22 8.27 23.49; H175 5.61 8.40 22.81; H176 5.23 9.63 21.61; H177 5.04 9.99 23.33", "saddle 2": "Al87 0.60 8.78 17.59; Al89 3.32 10.23 17.51; N103 0.78 8.67 19.39; H104 3.16 10.73 19.87; H105 0.34 9.51 19.76; N109 3.69 10.01 19.37; H110 4.69 10.26 19.53; H111 3.46 9.10 20.04; Si145 1.36 7.83 20.84; H146 1.77 6.57 20.00; H147 1.02 9.05 21.71; C148 -1.76 7.86 22.69; C149 -0.35 7.36 23.02; N150 0.36 6.79 21.88; C151 0.39 5.34 21.89; C152 -0.97 4.64 21.82; H153 -1.70 8.63 21.91; H154 -2.40 7.05 22.32; H155 -2.24 8.30 23.57; H156 0.22 8.20 23.43; H157 -0.41 6.61 23.82; H158 1.00 5.02 21.04; H159 0.91 4.97 22.80; H160 -1.49 4.90 20.89; H161 -1.61 4.92 22.66; H162 -0.84 3.55 21.87; C163 4.09 6.00 22.19; C164 4.09 6.99 21.03; N165 3.18 8.12 21.18; C166 3.49 8.94 22.37; C167 4.96 9.32 22.53; H168 3.08 5.62 22.35; H169 4.43 6.46 23.12; H170 4.75 5.15 21.99; H171 5.12 7.36 20.86; H172 3.79 6.46 20.12; H173 2.88 9.84 22.30; H174 3.15 8.43 23.29; H175 5.60 8.47 22.75; H176 5.36 9.81 21.63; H177 5.06 10.03 23.36", "saddle 3": "Al87 0.61 8.77 17.59; Al89 3.35 10.22 17.53; N103 0.77 8.59 19.41; H104 3.02 9.92 19.92; H105 0.28 9.41 19.79; N109 3.76 9.74 19.25; H110 4.63 10.13 19.60; H111 3.95 8.12 20.64; Si145 1.43 7.79 20.82; H146 2.13 6.68 20.05; H147 1.35 9.00 21.72; C148 -1.55 7.83 22.84; C149 -0.14 7.27 23.06; N150 0.48 6.74 21.85; C151 0.45 5.29 21.73; C152 -0.94 4.66 21.79; H153 -1.52 8.63 22.10; H154 -2.23 7.06 22.48; H155 -1.95 8.24 23.77; H156 0.48 8.07 23.46; H157 -0.16 6.48 23.82; H158 0.92 5.03 20.77; H159 1.07 4.82 22.52; H160 -1.56 5.00 20.95; H161 -1.45 4.90 22.72; H162 -0.86 3.56 21.75; C163 3.61 6.17 23.37; C164 4.06 6.56 21.98; N165 3.55 7.88 21.56; C166 3.88 8.98 22.47; C167 5.38 9.23 22.62; H168 2.53 6.31 23.48; H169 4.11 6.75 24.15; H170 3.84 5.11 23.55; H171 5.16 6.53 21.92; H172 3.67 5.84 21.24; H173 3.39 9.87 22.09; H174 3.42 8.77 23.44; H175 5.90 8.38 23.07; H176 5.84 9.43 21.65; H177 5.56 10.10 23.26", "the path's end": "Al87 0.62 8.76 17.58; Al89 3.36 10.23 17.54; N103 0.81 8.42 19.39; H104 3.13 9.93 20.02; H105 0.04 8.90 19.85; N109 3.77 9.80 19.25; H110 4.71 9.98 19.58; H111 6.38 9.64 20.76; Si145 1.80 7.76 20.63; H146 2.90 7.01 19.95; H147 2.37 8.78 21.55; C148 0.20 7.44 24.00; C149 1.28 6.77 23.16; N150 0.97 6.71 21.73; C151 0.54 5.40 21.27; C152 -0.76 4.91 21.89; H153 0.10 8.49 23.72; H154 -0.77 6.96 23.85; H155 0.46 7.39 25.07; H156 2.23 7.31 23.32; H157 1.46 5.75 23.52; H158 0.43 5.43 20.18; H159 1.33 4.64 21.48; H160 -1.56 5.63 21.71; H161 -0.66 4.76 22.97; H162 -1.06 3.95 21.46; C163 5.45 7.63 23.24; C164 6.10 7.97 21.90; N165 6.33 9.40 21.74; C166 7.52 9.93 22.40; C167 8.83 9.61 21.69; H168 4.52 8.19 23.35; H169 6.11 7.89 24.08; H170 5.24 6.56 23.31; H171 7.03 7.37 21.79; H172 5.43 7.66 21.09; H173 7.40 11.02 22.46; H174 7.54 9.57 23.43; H175 9.04 8.54 21.67; H176 8.80 9.99 20.66; H177 9.68 10.10 22.19"}, "notes_on_the_results": {"doubts": ["The path's start lies 0.48 eV above the adsorbed complex. No path up to it was converged, so a higher saddle may lie there. Or a much easier way may start from that complex.", "In saddle 1 the molecule comes within 2.6 Å of its periodic image, so the values are those of a crowded layer."]}, "run_times": ["search for the step's paths with the learned potential PET-MAD and D3(BJ) (177 atoms): 16,674 s on 16 vCPUs (AMD EPYC).", "first guesses at the step's saddles with the learned potential PET-MAD and D3(BJ) (177 atoms): 807 s on 16 vCPUs (AMD EPYC).", "searches for saddles and their ends with a learned potential, and not DFT, 3 runs (177 atoms): 38 to 390 s each on one shared H100.", "turning groups about their bonds, with no energies: 4 s on 4 vCPUs (AMD EPYC).", "relaxations with a learned potential, and not DFT, 2 runs (161 to 177 atoms): 35 to 68 s each on one shared H100.", "checks of the proposed structures with the learned potential PET-MAD and D3(BJ), 2 runs (177 atoms): 111 to 571 s each on 8 vCPUs (Intel Xeon).", "r²SCAN+rVV10 relaxation in VASP, with the learned potential PET-MAD choosing the steps, 11 runs (144 to 177 atoms): 274 to 818 s each on 32 vCPUs (AMD EPYC, Intel Xeon).", "r²SCAN+rVV10 single point in VASP, after a rough start in RPBE, 20 runs (144 to 177 atoms): 205 to 384 s each on 32 vCPUs (AMD EPYC, Intel Xeon).", "r²SCAN+rVV10 relaxation of a molecule in VASP, with the learned potential PET-MAD choosing the steps, 4 runs (16 to 33 atoms): 147 to 4,027 s each on 8 vCPUs (AMD EPYC, Intel Xeon).", "r²SCAN+rVV10 single point of a molecule in VASP, after a rough start in RPBE, 3 runs (16 to 33 atoms): 128 to 244 s each on 8 vCPUs (AMD EPYC, Intel Xeon).", "r²SCAN+rVV10 search for saddles and their ends in VASP, with the learned potential PET-MAD choosing the steps, 4 runs (177 atoms): 2,173 to 21,743 s each on 32 vCPUs (AMD EPYC, Intel Xeon).", "search for the lowest product with the learned potential PET-MAD and D3(BJ) (177 atoms): 885 s on 16 vCPUs (AMD EPYC).", "rev-vdW-DF2 single point in VASP, after a rough start in RPBE, 8 runs (144 to 177 atoms): 146 to 361 s each on 16 vCPUs (AMD EPYC, Intel Xeon).", "RPBE single point in VASP, after a rough start in RPBE, 8 runs (144 to 177 atoms): 119 to 352 s each on 16 vCPUs (AMD EPYC, Intel Xeon).", "HSE06-D3(BJ) single point in VASP, after a rough start in RPBE, 8 runs (144 to 177 atoms): 266 to 667 s each on 32 vCPUs (AMD EPYC, Intel Xeon).", "rev-vdW-DF2 single point of a molecule in VASP, after a rough start in RPBE, 2 runs (16 to 33 atoms): 69 to 1,182 s each on 8 vCPUs (Intel Xeon).", "RPBE single point of a molecule in VASP, after a rough start in RPBE, 2 runs (16 to 33 atoms): 38 to 104 s each on 8 vCPUs (Intel Xeon).", "HSE06-D3(BJ) single point of a molecule in VASP, after a rough start in RPBE, 2 runs (16 to 33 atoms): 45 to 147 s each on 8 vCPUs (AMD EPYC, Intel Xeon).", "r²SCAN+rVV10 force constants by finite differences in VASP, 7 runs (144 to 177 atoms): 3,417 to 11,156 s each on 32 vCPUs (AMD EPYC, Intel Xeon).", "r²SCAN+rVV10 force constants by finite differences in VASP, 2 runs (16 to 33 atoms): 2,704 to 7,094 s each on 8 vCPUs (AMD EPYC, Intel Xeon)."]}